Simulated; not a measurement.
{"formula": "K2Be(SeO4)2·2H2O", "space_group": "P2_1/c", "property": "spin–orbit splittings at the band edges", "method": {"name": "r²SCAN with spin–orbit coupling", "program": "dft", "known_error": "In our tests on 11 semiconductors with no atom heavier than tellurium, r²SCAN's split-off energies were typically 5% under the measured ones (in Carrier and Wei, arXiv:cond-mat/0403409), while its gaps are usually too narrow, and its spin splittings have had only one test against measurement (Sakano et al., arXiv:1205.3005)."}, "notes": ["The bands, and so the gap, were made self-consistent with spin–orbit coupling, with no atom moved.", "The crystal has an inversion, which with time reversal keeps every level twofold, so no band's spins are split.", "The remaining notes are on the crystal's structure and ground state.", "The gap in r²SCAN is typically 20 to 30% too narrow, by our tests."], "values": {"r²SCAN_gap_without_the_coupling_eV": 4.71, "r²SCAN_gap_with_the_coupling_eV": 4.71, "valence_top_at": "Γ", "conduction_bottom_at": "Γ", "valence_spin_splitting_meV": 0, "valence_spin_splitting_coefficient_α_eV_Å": 0, "conduction_spin_splitting_meV": 0, "conduction_spin_splitting_coefficient_α_eV_Å": 0}, "structure": {"cell": {"a": 11.452, "b": 11.88, "c": 7.464, "beta": 96.27}, "sites": [["K", "4e", 0.0929, 0.2429, 0.4782], ["K", "4e", 0.3876, 0.099, 0.8313], ["Be", "4e", 0.2338, 0.5864, 0.9122], ["H", "4e", 0.0998, 0.5118, 0.6999], ["H", "4e", 0.1943, 0.5824, 0.6008], ["H", "4e", 0.2915, 0.7291, 0.3917], ["H", "4e", 0.4027, 0.6889, 0.955], ["Se", "4e", 0.1233, 0.5518, 0.2479], ["Se", "4e", 0.3698, 0.1119, 0.3397], ["O", "4e", 0.0028, 0.0962, 0.193], ["O", "4e", 0.1291, 0.0848, 0.7415], ["O", "4e", 0.1326, 0.6099, 0.0465], ["O", "4e", 0.1581, 0.5736, 0.7145], ["O", "4e", 0.234, 0.5976, 0.3901], ["O", "4e", 0.2634, 0.1913, 0.2458], ["O", "4e", 0.3117, 0.0208, 0.4793], ["O", "4e", 0.3204, 0.6928, 0.8969], ["O", "4e", 0.4347, 0.0423, 0.1914], ["O", "4e", 0.4584, 0.1904, 0.4754]], "relaxed_in": "r²SCAN", "starting_structure": "a calculated one from the Materials Project"}, "ground_state": {"method": "r²SCAN", "program": "dft", "energy_above_hull_meV_per_atom": 0, "magnetic_order": "none"}, "notes_on_the_results": {"notes": ["Without the coupling, neither edge is a threefold level that lies clear of the other bands, so no split-off energy is given."]}, "run_times": {"this_property": ["r²SCAN+SOC single point with band energies (76 atoms, 12 k-points, with a search for the band edges over many further k-points): 50 s on 16 vCPUs (AMD EPYC)."]}}